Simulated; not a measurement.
{"formula": "BP", "crystal": "BP", "space_group": "F-43m", "property": "how much a point defect lowers the lattice thermal conductivity", "of": {"defect": "Be on B's site", "site": "4a (0, 0, 0)", "charge": -1, "unpaired_electrons": 0, "guest's_distance_from_that_site_in_r²SCAN_Å": 0.0, "masses_amu": {"Be": 9.0, "B": 10.8}, "1e20_per_cm3_as_percent_of_the_atoms": 0.12}, "series": ["Defects on B's site in BP, at a charge of −1, as scatterers of heat", "Be on B's site in BP, at each charge, as a scatterer of heat", "Be on B's site in different crystals, at a charge of −1, as a scatterer of heat"], "method": {"programs": "VASP 6.6.1 for the forces, phono3py 4.13 for three-phonon scattering and the Boltzmann equation, FourPhonon 1.3 for four-phonon scattering, and our own scripts for the sum over the three lowest branches, isotope scattering (by Tamura's formula), relaxations, force constants and T-matrix", "steps": ["The defect's spin and starting structure were taken from a separate search of ours in VASP, among several structures.", "It was relaxed in r²SCAN in supercells of 64 and 216 sites, and from r²SCAN's structure in HSE06 and in PBEsol in 64, each at that method's own lattice constants, in a uniform background charge. Since one k-point can distort a defect in the small supercell, r²SCAN relaxed it there with 4 symmetric ones, and the force that one alone then leaves was taken out of the other two methods' relaxations. Its distances and stretching constants are given for the large supercell in r²SCAN, and for the small one in the other two.", "In each of those, force constants were calculated for the guest and its first neighbours, and for any far-moved or spin-bearing atoms and their neighbours, by moves of ±0.02 Å, with symmetry used for equivalent atoms. In r²SCAN's small supercell that was done for the nearest 17 atoms, out to about the second neighbours, and every method takes the outer ones' part from there. HSE06 and PBEsol take the change from the small supercell to the large one from r²SCAN. Further out, to about 9 Å, the change in the force constants comes from the defect's strain and the pure crystal's third-order constants.", "Each phonon's rate of scattering is the T-matrix's, which holds to all orders for one defect in an endless crystal (after Mingo and others, 2010). It's averaged over the defect's orientations, multiplied by the concentration, and added to the phonon's other rates. A rate that is given for a frequency is a weighted mean over the phonons within about 12% of it, each scaled to it as the fourth power (or within about 20% and as the square, for the pure crystal's). So near a sharp resonance it can be far from the rate at that very frequency. Mass and bonds interfere, so their separate parts don't add up to the whole. A resonance here is a frequency at which one scattering channel's phase shift rises through an odd multiple of π/2, where that channel scatters as strongly as it can. It may be sharp or very broad, and is counted only if the shift goes on by at least 0.1π before it falls back. The shifts are found with the crystal's spectrum smoothed over about 0.2% of its highest frequency, so a resonance that needs a sharper feature of that spectrum, such as a flat band's edge, isn't counted. In 200 tests on coarser grids of frequencies and wavevectors, 96% gave the same result within 3%. In the others the lowest resonance moved by up to 60%, or was found on only one grid.", "The pure crystal was relaxed in each method, at 0 K and with no thermal expansion. HSE06's was relaxed in r²SCAN with the hybrid's change in the forces and stress added, as found in a supercell of 64 atoms.", "Its harmonic force constants come from moving each atom by ±0.02 Å, in r²SCAN in a supercell of 216 atoms. HSE06's and PBEsol's are those, plus the method's own difference from r²SCAN in 64 atoms. Each supercell has one k-point, away from Γ, and a cutoff of 420 eV. The dipoles' long-range part has VASP's Born charges in PBEsol, and the electronic permittivity in r²SCAN from our DFT code.", "Its third- and fourth-order constants were fitted to the forces in small, randomly shaken supercells, in r²SCAN and in PBEsol. HSE06 has no fit of its own. It takes r²SCAN's, with the third order multiplied by 1.04, the ratio of the two methods' cubic forces in one shaken supercell.", "The conductivity is the lattice's alone, with three-phonon, four-phonon and natural isotope scattering, and is a mean over directions unless one is named. Relaxation times were summed over a mesh of 29,791 wavevectors, except in the three lowest branches, which our own script summed over 6,000 distinct ones that crowd towards Γ. There the three- and four-phonon rates are interpolated, with the three-phonon ones near Γ calculated on meshes two and four times as fine. For longer waves than were calculated, both are taken to fall as the square of the frequency. What the full solution of the Boltzmann equation adds to the relaxation times' result was taken from a mesh of 9,261 wavevectors, and the tunnelling between branches was added."], "known_error": "This method missed our pass mark against measurements at 300 K. For 11 impurities that give few free carriers, r²SCAN's added thermal resistivity is typically off by a factor of 1.6, either way, where the mark was 1.5. The worst three are off by 2.5 to 3, and the conductivity itself typically by 22%. Of 21 pairs of their samples that differ clearly, 15 are in the right order. A twelfth impurity gave no result. It's much worse for dopants that give free carriers. For five in Si, 3C-SiC and GaN, the measured added resistivity is typically four times r²SCAN's, and can be far more, probably because the carriers' own scattering is left out. So these values aren't those of a crystal with that many free carriers. The change in the force constants is cut off beyond the nearest atoms, in every method alike. Against r²SCAN's own forces for a frozen sound wave, on ten dopants, that put the bonds' part of the scattering off by about 10% in the middle of the acoustic band, and by a typical factor of 1.5 (2.7 at worst) at the lowest frequencies tested, either way. Against published calculations of 12 defects, r²SCAN's added resistivity is within 40% for nine. For three shallow dopants it's about two to four times smaller than theirs, which we haven't explained."}, "results": {"r²SCAN": {"mean_conductivity_at_300_K_without_free_carriers_W_per_m_K": {"pure": 452, "1e17 per cm³": 451, "1e18 per cm³": 449, "1e19 per cm³": 430, "1e20 per cm³": 327, "1e21 per cm³": 155}, "defects_per_cm3_that_lower_it_by": {"a tenth": 2.3e+19, "half": 3.7e+20}, "with_1e20_defects_per_cm3": {"fall_at_300_K_percent": 28, "added_thermal_resistivity_at_300_K_m_K_per_kW": 0.84, "conductivity_at_300_K_with_part_of_the_scattering_W_per_m_K": {"the change of mass alone": 450, "the change of the bonds alone": 323}, "other_conductivities_W_per_m_K": {"at 200 K": {"pure": 903, "with_defects": 568}, "at 400 K": {"pure": 297, "with_defects": 233}, "at 600 K": {"pure": 177, "with_defects": 151}, "with boundaries that limit free paths to 20 nm, at 300 K": {"pure": 34.1, "with_defects": 30.9}, "with boundaries that limit free paths to 100 nm, at 300 K": {"pure": 105, "with_defects": 83.2}, "with boundaries that limit free paths to 1000 nm, at 300 K": {"pure": 272, "with_defects": 192}}, "below_which_half_of_the_heat_is_carried_by_relaxation_times_at_300_K": {"frequency_THz": {"pure": 5.7}, "free_path_nm": {"pure": 540}}, "mean_scattering_rates_of_phonons_at_300_K_per_ns": {"1.5 THz": {"by_the_defects": 0.014, "by_their_mass_alone": 0.00011, "by_their_bonds_alone": 0.014, "in_the_pure_crystal": 2.3}, "2 THz": {"by_the_defects": 0.045, "by_their_mass_alone": 0.00037, "by_their_bonds_alone": 0.044, "in_the_pure_crystal": 4.8}, "3 THz": {"by_the_defects": 0.24, "by_their_mass_alone": 0.0019, "by_their_bonds_alone": 0.23, "in_the_pure_crystal": 7.2}, "4 THz": {"by_the_defects": 0.82, "by_their_mass_alone": 0.0064, "by_their_bonds_alone": 0.82, "in_the_pure_crystal": 6.8}, "6 THz": {"by_the_defects": 7.3, "by_their_mass_alone": 0.043, "by_their_bonds_alone": 7.8, "in_the_pure_crystal": 15}, "8 THz": {"by_the_defects": 42, "by_their_mass_alone": 0.19, "by_their_bonds_alone": 48, "in_the_pure_crystal": 36}}}, "lowest_resonance": "none up to 12 THz, below which over 90% of the pure crystal's heat is carried", "the_guest's_neighbours": [{"to": "4 P", "distance_Å": 2.04, "stretching_constant_eV_per_Å2": 9.2}], "B's_neighbours_in_the_pure_crystal": [{"to": "4 P", "distance_Å": 1.96, "stretching_constant_eV_per_Å2": 9.3}], "principal_stiffnesses_against_moving_that_atom_alone_eV_per_Å2": {"Be": [16.1, 16.1, 16.1], "B in the pure crystal": [19.9, 19.9, 19.9]}}, "HSE06": {"mean_conductivity_at_300_K_without_free_carriers_W_per_m_K": {"pure": 513, "1e17 per cm³": 513, "1e18 per cm³": 510, "1e19 per cm³": 483, "1e20 per cm³": 355, "1e21 per cm³": 163}, "defects_per_cm3_that_lower_it_by": {"a tenth": 1.9e+19, "half": 3e+20}, "with_1e20_defects_per_cm3": {"fall_at_300_K_percent": 31, "added_thermal_resistivity_at_300_K_m_K_per_kW": 0.87, "conductivity_at_300_K_with_part_of_the_scattering_W_per_m_K": {"the change of mass alone": 511, "the change of the bonds alone": 350}, "other_conductivities_W_per_m_K": {"at 200 K": {"pure": 1010, "with_defects": 609}, "at 400 K": {"pure": 339, "with_defects": 255}, "at 600 K": {"pure": 202, "with_defects": 167}, "with boundaries that limit free paths to 20 nm, at 300 K": {"pure": 35.3, "with_defects": 31.8}, "with boundaries that limit free paths to 100 nm, at 300 K": {"pure": 112, "with_defects": 87.2}, "with boundaries that limit free paths to 1000 nm, at 300 K": {"pure": 305, "with_defects": 206}}, "below_which_half_of_the_heat_is_carried_by_relaxation_times_at_300_K": {"frequency_THz": {"pure": 5.9}, "free_path_nm": {"pure": 550}}, "mean_scattering_rates_of_phonons_at_300_K_per_ns": {"1.5 THz": {"by_the_defects": 0.015, "by_their_mass_alone": 0.00011, "by_their_bonds_alone": 0.014, "in_the_pure_crystal": 2.2}, "2 THz": {"by_the_defects": 0.046, "by_their_mass_alone": 0.00036, "by_their_bonds_alone": 0.046, "in_the_pure_crystal": 4.2}, "3 THz": {"by_the_defects": 0.24, "by_their_mass_alone": 0.0019, "by_their_bonds_alone": 0.24, "in_the_pure_crystal": 6.2}, "4 THz": {"by_the_defects": 0.85, "by_their_mass_alone": 0.0063, "by_their_bonds_alone": 0.86, "in_the_pure_crystal": 6.6}, "6 THz": {"by_the_defects": 7.7, "by_their_mass_alone": 0.043, "by_their_bonds_alone": 8.3, "in_the_pure_crystal": 12}, "8 THz": {"by_the_defects": 45, "by_their_mass_alone": 0.19, "by_their_bonds_alone": 51, "in_the_pure_crystal": 32}}}, "lowest_resonance": "none up to 12 THz, below which over 90% of the pure crystal's heat is carried", "the_guest's_neighbours": [{"to": "4 P", "distance_Å": 2.03, "stretching_constant_eV_per_Å2": 10.0}], "B's_neighbours_in_the_pure_crystal": [{"to": "4 P", "distance_Å": 1.96, "stretching_constant_eV_per_Å2": 10.1}], "principal_stiffnesses_against_moving_that_atom_alone_eV_per_Å2": {"Be": [16.9, 16.9, 16.9], "B in the pure crystal": [21.0, 21.0, 21.0]}}, "PBEsol": {"mean_conductivity_at_300_K_without_free_carriers_W_per_m_K": {"pure": 475, "1e17 per cm³": 475, "1e18 per cm³": 472, "1e19 per cm³": 447, "1e20 per cm³": 327, "1e21 per cm³": 150}, "defects_per_cm3_that_lower_it_by": {"a tenth": 1.9e+19, "half": 3e+20}, "with_1e20_defects_per_cm3": {"fall_at_300_K_percent": 31, "added_thermal_resistivity_at_300_K_m_K_per_kW": 0.95, "conductivity_at_300_K_with_part_of_the_scattering_W_per_m_K": {"the change of mass alone": 473, "the change of the bonds alone": 323}, "other_conductivities_W_per_m_K": {"at 200 K": {"pure": 938, "with_defects": 562}, "at 400 K": {"pure": 314, "with_defects": 235}, "at 600 K": {"pure": 187, "with_defects": 153}, "with boundaries that limit free paths to 20 nm, at 300 K": {"pure": 33.5, "with_defects": 30.1}, "with boundaries that limit free paths to 100 nm, at 300 K": {"pure": 104, "with_defects": 80.5}, "with boundaries that limit free paths to 1000 nm, at 300 K": {"pure": 280, "with_defects": 188}}, "below_which_half_of_the_heat_is_carried_by_relaxation_times_at_300_K": {"frequency_THz": {"pure": 5.5}, "free_path_nm": {"pure": 600}}, "mean_scattering_rates_of_phonons_at_300_K_per_ns": {"1.5 THz": {"by_the_defects": 0.018, "by_their_mass_alone": 0.00013, "by_their_bonds_alone": 0.018, "in_the_pure_crystal": 2.5}, "2 THz": {"by_the_defects": 0.056, "by_their_mass_alone": 0.00041, "by_their_bonds_alone": 0.056, "in_the_pure_crystal": 4.5}, "3 THz": {"by_the_defects": 0.3, "by_their_mass_alone": 0.0021, "by_their_bonds_alone": 0.3, "in_the_pure_crystal": 5.9}, "4 THz": {"by_the_defects": 1.1, "by_their_mass_alone": 0.0074, "by_their_bonds_alone": 1.1, "in_the_pure_crystal": 6.4}, "6 THz": {"by_the_defects": 14, "by_their_mass_alone": 0.057, "by_their_bonds_alone": 16, "in_the_pure_crystal": 13}, "8 THz": {"by_the_defects": 54, "by_their_mass_alone": 0.21, "by_their_bonds_alone": 60, "in_the_pure_crystal": 41}}}, "lowest_resonance": "none up to 12 THz, below which over 90% of the pure crystal's heat is carried", "the_guest's_neighbours": [{"to": "4 P", "distance_Å": 2.03, "stretching_constant_eV_per_Å2": 9.7}], "B's_neighbours_in_the_pure_crystal": [{"to": "4 P", "distance_Å": 1.96, "stretching_constant_eV_per_Å2": 9.5}], "principal_stiffnesses_against_moving_that_atom_alone_eV_per_Å2": {"Be": [16.1, 16.1, 16.1], "B in the pure crystal": [19.6, 19.6, 19.6]}}}, "agreement": "At 300 K, 1e20 of these defects per cm³ lower the mean conductivity by 28% in r²SCAN, 31% in HSE06 and 31% in PBEsol. So the methods agree closely on the added resistivity, whose largest value is 1.13 times the smallest. Beside that of the B that it replaces, the guest's mean stiffness is 19% lower in r²SCAN, 19% lower in HSE06 and 18% lower in PBEsol. In every method the change of the bonds alone scatters more than that of mass. None of them has a resonance in the range that was searched.", "structure": {"host": {"cell_in_Å": {"r²SCAN": {"a": 4.532}, "HSE06": {"a": 4.516}, "PBEsol": {"a": 4.521}}, "sites_in_r²SCAN": [["B", "4a", 0.0, 0.0, 0.0], ["P", "4c", 0.25, 0.25, 0.25]], "starting_structure": "a measured one from the Crystallography Open Database"}, "the_guest's_place_in_r²SCAN_as_fractions_of_the_cell": [0.0, 0.0, 0.0], "nearby_atoms_in_r²SCAN_in_Å_from_the_guest_with_x_along_a_and_y_in_the_plane_of_a_and_b": [["Be", 0.0, 0.0, 0.0], ["P", 1.17, 1.17, 1.18], ["P", -1.18, -1.18, 1.18], ["P", -1.18, 1.17, -1.17], ["P", 1.17, -1.18, -1.17], ["B", 2.28, 2.28, 0.01], ["B", -2.28, -2.28, 0.01], ["B", -2.29, 0.01, -2.28], ["B", -0.01, 2.28, -2.28], ["B", 2.28, 0.01, 2.29], ["B", -0.01, -2.28, 2.28], ["B", 2.28, -2.29, -0.01], ["B", 0.01, -2.29, -2.28], ["B", 2.28, -0.01, -2.28], ["B", -2.29, 2.28, -0.01], ["B", -2.28, -0.01, 2.28], ["B", 0.01, 2.28, 2.29]]}, "notes": {"on all the methods": ["These values are for this defect alone, spread at random, with no clusters or precipitates. The higher concentrations may be far more than the crystal can dissolve.", "A charged defect comes with free carriers or with other defects that balance its charge, and their own scattering is left out, as is any heat that carriers conduct. For a shallow dopant, the free carriers can scatter more than the dopant does.", "Spin–orbit coupling is left out.", "In r²SCAN, the added resistivity at 1e20 per cm³ changes by 0.12% without the finest mesh of wavevectors, by relaxation times, and by 3.6% if the second neighbours' own force constants come from the strain alone.", "The pure crystal's own force constants and scattering rates were calculated once beforehand, in 77 core-hours, which the runs below leave out.", "VASP prints its BRMIX warning once in a charged cell's first, rough run, since that starts from neutral atoms' density. That one is harmless."]}, "run_times": ["r²SCAN relaxation in VASP (64 atoms): 127 s on 32 vCPUs (AMD EPYC).", "r²SCAN relaxation in VASP, 2 runs (64 to 216 atoms): 40 to 417 s each on 16 vCPUs (AMD EPYC, Intel Xeon).", "r²SCAN force constants in VASP, 3 runs (64 to 216 atoms): 301 to 931 s each on 16 vCPUs (AMD EPYC, Intel Xeon).", "the change in the force constants, and the supercell's stability, 4 runs: 2 to 3 s each on 4 vCPUs (AMD EPYC).", "the T-matrix, and the Boltzmann equation in phono3py, 3 runs: 270 to 444 s each on 16 vCPUs (AMD EPYC, Intel Xeon).", "the scattering's phase shifts, for any resonances, 3 runs: 84 to 90 s each on 16 vCPUs (AMD EPYC, Intel Xeon).", "HSE06 relaxation in VASP (64 atoms): 115 s on 16 vCPUs (Intel Xeon).", "HSE06 force constants in VASP (64 atoms): 748 s on 16 vCPUs (AMD EPYC).", "PBEsol relaxation in VASP (64 atoms): 24 s on 16 vCPUs (AMD EPYC).", "PBEsol force constants in VASP (64 atoms): 83 s on 16 vCPUs (Intel Xeon)."]}